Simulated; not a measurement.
{"formula": "Rb3Sm2YTe6", "space_group": "C2/m", "property": "relaxed structure and formation energy", "method": {"name": "r²SCAN+rVV10", "program": "our DFT code"}, "notes": ["A learned potential took the relaxation's first steps, and DFT finished it. No distortion of lower symmetry was looked for, except any that an order of spins or orbitals brings, so the crystal may be unstable against one.", "The hull is built from a list of measured and predicted phases of these elements, in the same method. Most of those were relaxed by a learned potential and then loosely by DFT, which in a few left the potential's cell as it was.", "A label such as Rb1 counts that element's sites, in the structure's order.", "The formation energy is relative to bcc Rb, rhombohedral Sm, hcp Y (ferromagnetic in r²SCAN+rVV10, unlike the real metal; the moments lower that metal by about 40 meV per Y atom) and trigonal Te.", "Our list of phases has no other structure of this formula, so none was compared.", "Sm is calculated as trivalent, with its 4f electrons held in the core, so their moment and levels are left out. Its PAW file is pslibrary's, regenerated with an added f projector that was set by agreement with VASP.", "Holding 4f in the core leaves false steps in formation energy from one lanthanide to the next. The energy above the hull mostly cancels these steps. A frozen 4f shell overstates the lanthanides' contraction. In our r²SCAN tests against measured cells, insulators' volumes were typically 2% too large with Pr or Nd and 1 to 2% too small with Dy to Tm, against 0.5% too large with Y, La or Lu. Sm's empty 4f level may really lie below the conduction band, and narrow the gap.", "The gap in r²SCAN+rVV10 is typically 20 to 30% too narrow, by our tests."], "values": {"formation_energy_eV_per_atom": -1.665, "energy_above_hull_meV_per_atom": 1, "band_gap_eV": 1.56, "gap_is_direct": false, "least_direct_gap_eV": 2.13, "density_g_per_cm3": 5.2, "volume_Å3_per_atom": 37.56, "magnetic_order_without_4f_moments": "none", "dimensions_of_bonding": 3, "is_polar": false, "nearest_neighbours_Å": {"Y–Te": 3.11, "Sm–Te": 3.15, "Rb–Te": 3.61}, "neighbours": {"Rb1": "6 Te (4 at 3.61 and 2 at 3.64 Å) [RbTe₆ octahedron, angles 77 to 103°]", "Rb2": "6 Te (4 at 3.61 and 2 at 3.63 Å) [RbTe₆ octahedron, angles 77 to 103°]", "Sm": "6 Te at 3.15 Å [SmTe₆ octahedron, angles 86 to 93°]", "Y": "6 Te at 3.11 Å [YTe₆ octahedron]", "Te1": "1 Y at 3.11 Å, 2 Sm at 3.15 Å and 3 Rb (2 at 3.61 and 1 at 3.64 Å)", "Te2": "1 Y at 3.11 Å, 2 Sm at 3.15 Å and 3 Rb (2 at 3.61 and 1 at 3.63 Å)"}, "lowest_mixture_of_other_formulas": [{"formula": "RbSmTe2", "space_group": "R-3m", "share_of_atoms": 0.667, "formation_energy_eV_per_atom": -1.669, "structure_is_from": "the Materials Project"}, {"formula": "RbYTe2", "space_group": "R-3m", "share_of_atoms": 0.333, "formation_energy_eV_per_atom": -1.66, "structure_is_by_analogy": true}], "energy_above_that_mixture_meV_per_atom": 1}, "structure": {"cell": {"a": 7.852, "b": 13.6, "c": 8.838, "beta": 107.23}, "sites": [["Rb", "2a", 0, 0, 0], ["Rb", "4g", 0, 0.3319, 0], ["Sm", "4h", 0, 0.1665, 0.5], ["Y", "2d", 0, 0.5, 0.5], ["Te", "4i", 0.2391, 0, 0.7049], ["Te", "8j", 0.2327, 0.3353, 0.7042]], "relaxed_in": "r²SCAN+rVV10", "before_relaxation": {"source": "a calculated one from the Alexandria database", "space_group": "C2/m", "cell": {"a": 7.93, "b": 13.735, "c": 8.96, "beta": 107.16}, "sites": [["Rb", "2a", 0, 0, 0], ["Rb", "4g", 0, 0.3321, 0], ["Sm", "4h", 0, 0.1665, 0.5], ["Y", "2d", 0, 0.5, 0.5], ["Te", "4i", 0.2384, 0, 0.7022], ["Te", "8j", 0.2317, 0.3354, 0.7017]]}}, "notes_on_the_results": {"notes": ["Through its 6 Te, Sm shares edges with 3 Sm and 3 Y. Through its 6 Te, Y shares edges with 6 Sm. That count leaves out Rb.", "No moments survive from a start with parallel spins.", "The band gap is indirect, from Γ to the zone-boundary point k = (0, 1, 0). The least direct gap lies at a point near k = (0, 0.89, 0). The calculation leaves out spin–orbit coupling, which may narrow its gap. In our tests on 257 tellurides, it took 0.2 eV off the gap in the median, and up to 0.6. Here k is in the reciprocal axes of the conventional cell.", "A further run with spin–orbit coupling gave no result, since in it the electrons did not reach self-consistency."], "on_the_method": {"known_error": "On compounds with a large volume per atom in our tests, it missed measured formation enthalpies by 0.06 eV per atom and volumes by 1.7% on average. Its competing phases and elements may have used any of our builds. Put on one zero, their energies agreed within 0.13 meV per atom in nine of ten, but about one magnetic run in fifty ended in another state."}}, "run_times": {"relaxation_and_ground_state": ["The learned potential PET-OMat, first guess at the structure, which DFT may not use (12 atoms): 6 s on 4 vCPUs (Intel Xeon).", "Our DFT code, r²SCAN+rVV10 single point (12 atoms, 3×3×3 k-mesh, spin-polarised): 40 s on 4 vCPUs (Intel Xeon).", "Our DFT code, r²SCAN+rVV10 relaxation, 2 runs (12 atoms): 12 s (3×3×3 k-mesh, 6 steps) and 14 s (100 k-points, 2 steps) on 16 vCPUs (Intel Xeon).", "Our DFT code, r²SCAN+rVV10 single point with band energies, 3 runs (12 atoms, 3×3×3 k-mesh): from 9 s (bands at 43 k-points) to 22 s (bands at 30 k-points) on 16 vCPUs, summing to 44 s.", "Our DFT code, r²SCAN+rVV10 single point with band energies (12 atoms, 3×3×3 k-mesh, bands at 15 k-points): 47 s on 4 vCPUs (Intel Xeon)."]}}